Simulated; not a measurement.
{"formula": "RhSi", "space_group": "Pnma", "property": "electric field gradients and quadrupole couplings", "method": {"name": "r²SCAN", "program": "our DFT code", "known_error": "In our tests on 74 crystals, 83 quadrupole couplings of various elements lay typically 10% from the measured ones, and within 25% four times in five, though small ones can be far off."}, "notes": ["The gradients are for atoms at rest. Vzz is the tensor's principal value of largest size."], "caution": "Some of these results are doubtful; see the notes after them.", "structure": {"cell": {"a": 5.545, "b": 3.089, "c": 6.379}, "sites": [["Rh", "4c", 0.0021, 0.25, 0.2026], ["Si", "4c", 0.1838, 0.25, 0.5568]], "relaxed_in": "r²SCAN", "starting_structure": "a calculated one from the Materials Project"}, "values": {"sites": {"Rh": {"Vzz_1e21_V_per_m2": 6.12, "asymmetry": 0.67, "Vzz_axis": "along b"}, "Si": {"Vzz_1e21_V_per_m2": -3.36, "asymmetry": 0.58}}}, "ground_state": {"method": "r²SCAN", "program": "our DFT code", "energy_above_hull_meV_per_atom": 0, "magnetic_order": "none"}, "notes_on_the_results": {"notes": ["By Löwdin's projections, Rh's d orbitals hold 8.38 electrons, and dxy + dx²−y² − (dxz + dyz)/2 − dz² is −0.09, with z along the axis of Vzz. These counts move charge from anions to cations, so they compare only between sites with like neighbours, and to about 0.03 electron. A positive imbalance makes Vzz more positive, but uneven p orbitals, which aren't counted, often outweigh it.", "At Si, a coarser mesh of k-points may change the gradient by up to a quarter, or by 0.04 × 10²¹ V/m² where it is small.", "The remaining notes are on the crystal's structure and ground state.", "Only estimates put some other structures of this formula higher, so one may still be lower. They rest partly on a stored DFT result in VASP's r²SCAN, shifted by a fit to the scale of our DFT code's r²SCAN, and partly on a structure that a learned potential relaxed, and DFT didn't."]}, "run_times": {"this_property": ["Our DFT code, r²SCAN single point with electric field gradients, 2 runs (8 atoms): 8 s (1,680 k-points) and 21 s (3,718 k-points) on 16 vCPUs (AMD EPYC).", "Our DFT code, r²SCAN single point (8 atoms, 840 k-points): 16 s on 4 vCPUs (AMD EPYC).", "Together these used 8.8 vCPU-minutes."]}}